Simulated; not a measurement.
{"conductor": "Al (fcc)", "boundary": "Σ83 (735)[11-2] symmetric tilt boundary", "disorientation_deg": 42.7, "series": ["The resistance of grain boundaries in Al (fcc): symmetric tilt about [11-2]", "The resistance of the Σ83 (735)[11-2] symmetric tilt boundary in cubic conductors"], "method": "Landauer transmission at zero bias between two semi-infinite perfect crystals, from plane-wave PAW DFT in our DFT code, in r²SCAN, PBEsol and LAK (the meta-GGA of Lebeda, Aschebrock and Kümmel), all on one structure. The junction's potential comes from a slab of 112 atoms, with about 15 Å or more of each crystal, k-points that span 38 Å or more, a Gaussian smearing of 0.1 eV and no search for lower electronic states. Each crystal's potential comes from a bulk run of its own. The plane waves fade out smoothly around 300 eV in r²SCAN, 300 eV in PBEsol and 570 eV in LAK. The conductance per area, G, is averaged over the electrons' energies at 300 K, with the atoms at rest, and is summed over 899 inequivalent k-points in r²SCAN, which the program refined. With G₁ and G₂ the perfect crystals' ballistic conductances, the specific resistance is 1/G − (1/G₁ + 1/G₂)/2, a formula that takes the arriving electrons' directions to be randomised. 1 fΩ m² is 10⁻¹⁵ Ω m². In r²SCAN, PBEsol and LAK we left out the program's second self-consistent run, at 300 K and on refined k-points.", "structure_found_by": "The clean boundary is flat, ordered and at 0 K. 1,447 trials on interatomic potentials, ranked by the learned potential PET-MAD, proposed its forms. r²SCAN relaxed the best in a periodic bicrystal, whose boundaries are about 14 Å apart, and this is the lowest that ended soundly, or the simplest that ties with it. It was then set between two perfect crystals at r²SCAN's lattice, which were held at the offset of that bicrystal's grains, and r²SCAN relaxed the 20 Å between them again, in a slab with about 7 Å or more of each.", "tests": "On 15 ordered grain boundaries in 11 conductors, 25 Å of each crystal in the slab changed the resistance by at most 0.5%. Relaxing a region about 10 Å thicker around each of those boundaries changed its resistance by at most 2%. As a second code, SIESTA with TBtrans repeated 200 of our smaller ordered boundaries in PBEsol, on the same structures and by the same formula. Of those, 95 had a guest, and 183 were drawn at random. It gave no result on 2 more. Our DFT code's whole resistance differed from SIESTA's by a median 1.3%, and by at most 20%.", "lab_check": "This method missed its lab check. As a share of what measured polycrystals show for each boundary crossed, which is itself uncertain by up to twofold, the median resistance of clean coincidence boundaries was about 90% in Al, 20% in Cu and 20% in Ni. Against less certain measurements it was about 50% in Au and 80% in Mo. Aluminium's coherent twin resisted 9 times as much as in its one measurement, in each of two programs. Earlier studies by this method missed too, as real boundaries in bulk metals resisted more than the calculated ones.", "results": {"r²SCAN": {"specific_resistance_fOhm_m2": 0.405, "conductance_per_fOhm_m2": 0.8924, "perfect_crystal's_ballistic_conductance_per_fOhm_m2": 1.4, "percent_of_channels_reflected": 36.1, "program's_estimate_of_the_k_sum's_error_in_the_conductance_percent": 0.7}, "PBEsol": {"specific_resistance_fOhm_m2": 0.35, "conductance_per_fOhm_m2": 0.9722, "perfect_crystal's_ballistic_conductance_per_fOhm_m2": 1.47, "percent_of_channels_reflected": 34.1, "program's_estimate_of_the_k_sum's_error_in_the_conductance_percent": 0.7}, "LAK": {"specific_resistance_fOhm_m2": 0.42, "conductance_per_fOhm_m2": 0.8692, "perfect_crystal's_ballistic_conductance_per_fOhm_m2": 1.37, "percent_of_channels_reflected": 36.5, "program's_estimate_of_the_k_sum's_error_in_the_conductance_percent": 0.6}}, "range_across_methods_as_percent_of_their_mean": 17.7, "resistivity_that_one_such_boundary_across_a_line_every_10_nm_would_add_uOhm_cm": {"r²SCAN": 4.05, "PBEsol": 3.5, "LAK": 4.2}, "copper_calculated_likewise": {"boundary": "Σ83 (735)[11-2] symmetric tilt boundary", "specific_resistance_fOhm_m2": {"r²SCAN": 0.196, "PBEsol": 0.193, "LAK": 0.202}, "this_boundary's_over_that": {"r²SCAN": 2.1, "PBEsol": 1.8, "LAK": 2.1}}, "the_boundary": {"about": "In r²SCAN, for the clean boundary in the periodic bicrystal. A bond joins atoms within 3.41 Å. An atom is disturbed if its neighbours lie, as a root mean square, over a tenth of the shortest bond from their places in either grain.", "lattice_constants_A": [3.995, 3.995, 3.995], "energy_J_m2": 0.665, "excess_volume_A3_per_A2": 0.46, "repeat's_area_A2": 36.3, "the_boundary's_plane_is": "no mirror or glide plane", "disturbed_atoms_per_nm2": 33.0, "net_bonds_missing_per_nm2": 19.3, "shortest_distances_A": {"bicrystal": {"Al–Al": 2.56}, "bulk": {"Al–Al": 2.82}}}, "its_electrons": {"method": "r²SCAN", "percent_reflected_at_0.15_eV_below_the_Fermi_level_at_it_and_0.15_eV_above": [35, 36, 36]}, "structure": {"repeat_in_the_plane_A": [[4.8924, 0.0, 0.0], [-0.8154, 7.4287, 0.0]], "lower_crystal": {"fills_the_heights_below_A": 3.557, "vectors_A": [[4.8924, 0.0, 0.0], [-0.8154, 7.4287, 0.0], [2.4462, -1.3425, 0.4385]], "atoms_A": [["Al", 4.459, 2.53, 6.845]]}, "atoms_between_A": [["Al", 2.826, 4.504, 3.785], ["Al", 0.377, 3.165, 4.224], ["Al", 2.823, 1.824, 4.654], ["Al", 0.373, 0.487, 5.093], ["Al", 2.004, 6.573, 5.539], ["Al", -0.444, 5.237, 5.979], ["Al", 2.0, 3.891, 6.419], ["Al", 4.443, 2.553, 6.852], ["Al", 1.989, 1.205, 7.29], ["Al", 3.621, 7.28, 7.738], ["Al", 1.186, 5.955, 8.181], ["Al", 3.628, 4.608, 8.618], ["Al", 1.173, 3.264, 9.048], ["Al", 3.641, 1.925, 9.444], ["Al", 1.162, 0.563, 9.926], ["Al", 2.848, 6.655, 10.429], ["Al", 0.4, 5.36, 10.804], ["Al", 2.783, 3.974, 11.236], ["Al", 0.372, 2.635, 11.708], ["Al", 2.793, 1.303, 11.947], ["Al", 0.34, 0.055, 12.825], ["Al", 1.984, 5.942, 13.204], ["Al", -0.476, 4.705, 13.268], ["Al", 2.791, 0.953, 14.481], ["Al", 0.374, 2.32, 14.595], ["Al", 2.817, 3.652, 15.164], ["Al", 0.482, 5.033, 15.686], ["Al", 2.921, 6.326, 15.974], ["Al", 1.201, 0.255, 16.522], ["Al", 3.698, 1.605, 16.953], ["Al", 1.227, 2.936, 17.36], ["Al", 3.677, 4.281, 17.809], ["Al", 1.251, 5.635, 18.263], ["Al", 3.674, 6.958, 18.693], ["Al", 2.049, 0.884, 19.129], ["Al", 4.495, 2.234, 19.566], ["Al", 2.052, 3.565, 19.999], ["Al", -0.393, 4.912, 20.447], ["Al", 2.055, 6.257, 20.883], ["Al", 0.428, 0.167, 21.327], ["Al", 2.874, 1.512, 21.769], ["Al", 0.43, 2.844, 22.205], ["Al", 2.875, 4.188, 22.638], ["Al", 0.431, 5.528, 23.076]], "upper_crystal": {"fills_the_heights_above_A": 23.306, "vectors_A": [[-4.8924, 0.0, 0.0], [0.8154, -7.4287, 0.0], [-2.4462, 1.3425, 0.4385]], "atoms_A": [["Al", -0.382, 4.898, 20.456]]}}, "run_times": ["r²SCAN relaxation between two leads, in our DFT code (76 atoms): 10 s on one H100.", "r²SCAN transmission in our DFT code (112 atoms): 509 s on 32 vCPUs (Intel Xeon).", "PBEsol transmission in our DFT code (112 atoms): 871 s on 32 vCPUs (AMD EPYC 9755).", "LAK transmission in our DFT code (112 atoms): 2,922 s on 32 vCPUs (Intel Xeon)."]}